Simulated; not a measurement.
{"formula": "Ca2Cu3Ge", "space_group": "P6_3/mmc", "property": "relaxed structure and formation energy", "method": {"name": "r²SCAN", "program": "dft", "known_error": "On alloys and other crystals with few anions or none in our tests, it missed measured formation enthalpies by 0.05 eV per atom and volumes by 1.5% on average. Its competing phases and elements may have used any of our builds. Put on one zero, their energies agreed within 0.13 meV per atom in nine of ten, but about one magnetic run in fifty ended in another state."}, "notes": ["A learned potential took the relaxation's first steps, and DFT finished it. No distortion of lower symmetry was looked for, except any that an order of spins or orbitals brings, so the crystal may be unstable against one.", "The hull is built from a list of measured and predicted phases of these elements, in the same method. Most of those were relaxed by a learned potential and then loosely by DFT, which in a few left the potential's cell as it was.", "In our tests the cohesive energies of 22 transition metals missed by 0.4 eV per atom on average, and a compound carries its elements' errors in proportion.", "The states at the Fermi level are averaged over about 0.1 eV.", "The formation energy is relative to fcc Ca, fcc Cu and diamond Ge.", "Our list of phases has no other structure of this formula, so none was compared."], "values": {"formation_energy_eV_per_atom": -0.278, "energy_above_hull_meV_per_atom": 89, "cohesive_energy_eV_per_atom": 3.57, "band_gap_eV": 0.0, "states_at_fermi_level_per_eV_per_atom": 0.44, "unenhanced_sommerfeld_coefficient_mJ_per_K2_per_mol_of_atoms": 1.04, "density_g_per_cm3": 5.46, "volume_Å3_per_atom": 17.41, "magnetic_order": "none", "dimensions_of_bonding": 3, "is_polar": false, "nearest_neighbours_Å": {"Cu–Ge": 2.62, "Ca–Cu": 3.02}, "neighbours": {"Ca": "9 Cu (3 at 3.02 and 6 at 3.13 Å), 3 Ge at 3.12 Å and 4 Ca (3 at 3.23 and 1 at 3.28 Å)", "Cu": "2 Ge at 2.62 Å, 4 Cu at 2.67 Å and 6 Ca (2 at 3.02 and 4 at 3.13 Å)", "Ge": "6 Cu at 2.62 Å and 6 Ca at 3.12 Å [icosahedron]"}, "lowest_mixture_of_other_formulas": [{"formula": "CaCu5", "space_group": "P6/mmm", "share_of_atoms": 0.5, "formation_energy_eV_per_atom": -0.115, "structure_is_from": "the Materials Project"}, {"formula": "Ca2Ge", "space_group": "Pnma", "share_of_atoms": 0.25, "formation_energy_eV_per_atom": -0.723, "structure_is_from": "the Materials Project"}, {"formula": "CaCuGe", "space_group": "Pnma", "share_of_atoms": 0.25, "formation_energy_eV_per_atom": -0.515, "structure_is_from": "the Materials Project"}], "energy_above_that_mixture_meV_per_atom": 89}, "structure": {"cell": {"a": 5.337, "c": 8.47}, "sites": [["Ca", "4f", "1/3", "2/3", 0.0562], ["Cu", "6h", 0.8331, 0.6662, 0.25], ["Ge", "2a", 0, 0, 0]], "relaxed_in": "r²SCAN", "before_relaxation": {"source": "a guess, made by putting other elements into another crystal's structure, and relaxing or resizing it with learned potentials", "space_group": "P6_3/mmc", "cell": {"a": 5.318, "c": 8.544}, "sites": [["Ca", "4f", "1/3", "2/3", 0.0539], ["Cu", "6h", 0.8338, 0.6676, 0.25], ["Ge", "2a", 0, 0, 0]]}}, "notes_on_the_results": {"notes": ["The relaxed crystal is itself among the listed phases, one built by analogy with a form of Mg₂Cu₃Ge.", "No lower state came from starting with parallel or opposed spins."]}, "run_times": {"relaxation_and_ground_state": ["The learned potential PET-MAD, first guess at the structure, which DFT may not use (12 atoms): 10 s on 4 vCPUs (AMD EPYC).", "r²SCAN single point, 10 runs (12 atoms): from 9 s (240 k-points, light settings) to 27 s (245 k-points, spin-polarised, light settings) on 4 vCPUs, summing to 2.5 min.", "r²SCAN single point, 2 runs (24 atoms, 120 k-points, spin-polarised, light settings): 24 to 34 s each on 16 vCPUs (AMD EPYC).", "r²SCAN relaxation (12 atoms, 245 k-points, 5 steps): 11 s on 16 vCPUs (AMD EPYC).", "r²SCAN single point with band energies (12 atoms, 320 k-points, bands at 95 k-points): 9 s on 16 vCPUs (AMD EPYC).", "Together these used 31 vCPU-minutes."]}}